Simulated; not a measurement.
{"formula": "Ti5Rh6Ga", "space_group": "Immm", "property": "plasma frequency and Fermi velocity", "method": {"name": "r²SCAN", "program": "The DFT code and BoltzTraP2 26.3.1", "known_error": "In our tests on 28 metals, its plasma frequencies missed the measured ones by 13% in the median and were mostly too high, most of all in the magnets Fe and FeSn, at 1.7 and 2.6 times the measured."}, "notes": ["BoltzTraP2 interpolated the bands from 1884 irreducible k-points. The sums over the Fermi surface are at 300 K, without spin–orbit coupling. The plasma frequency is Drude's, unscreened. All electrons are taken to have one mean free path λ, which isn't calculated. Correlations that make electrons heavier are left out.", "These are the figures of the magnetic order that is given, and can change much with that order.", "The remaining notes are on the crystal's structure and ground state.", "r²SCAN can give a metal moments that are too large, or that the real one lacks, and can choose the wrong order."], "caution": "The crystal's structure or ground state is in some doubt; see the notes after the results.", "structure": {"cell": {"a": 4.157, "b": 6.779, "c": 12.353}, "sites": [["Ti", "2a", 0, 0, 0], ["Ti", "4i", 0, 0, 0.3282], ["Ti", "4j", 0.5, 0, 0.1531], ["Rh", "4h", 0, 0.2292, 0.5], ["Rh", "8l", 0, 0.2628, 0.1684], ["Ga", "2d", 0.5, 0, 0.5]], "relaxed_in": "r²SCAN", "starting_structure": "a calculated one from the Alexandria database"}, "values": {"plasma_frequency_eV": 3.32, "rms_fermi_velocity_1e5_m_per_s": 3.08, "resistivity_times_mean_free_path_1e-16_ohm_m2": 15.8, "lowest_plasma_frequency_eV": 1.74, "highest_plasma_frequency_eV": 4.84, "resistivity_times_mean_free_path_along_best_axis_1e-16_ohm_m2": 8.22, "resistivity_times_mean_free_path_along_worst_axis_1e-16_ohm_m2": 45.2}, "ground_state": {"method": "r²SCAN", "program": "dft", "energy_above_hull_meV_per_atom": 20, "magnetic_order": "antiferromagnetic", "kind_of_order_is_decided_in_this_method": false}, "notes_on_the_results": {"notes": ["The plasma frequency is 4.84 eV along b, 2.56 along a and 1.74 along c, with a root mean square of 3.32. On their own k-mesh, these sums have 0.64 states per eV and atom at the Fermi level.", "The resistivity times λ is 8.22 × 10⁻¹⁶ Ω m² along b, 21.9 along a and 45.2 along c, with a harmonic mean of 15.8.", "The remaining notes are on the crystal's structure and ground state.", "The magnetic order is undecided, since the lowest states are too close to rank with confidence."]}, "run_times": {"this_property": ["r²SCAN single point with band energies, 23 runs (24 atoms, 240 k-points, spin-polarised): from 49 s (bands at 50 k-points) to 2.3 min (bands at 235 k-points) on 16 vCPUs, summing to 39 min.", "BoltzTraP2, band interpolation and Boltzmann transport, 5 runs (24 atoms): from 6 s (28 bands, 50 irreducible k-points) to 33 s (30 bands, 1,884 irreducible k-points) on 4 vCPUs (AMD EPYC), summing to 64 s.", "Together these used 10 vCPU-hours."]}}